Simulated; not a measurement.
{"material": "amorphous Y₂O₃", "defect": "Si in place of Y", "method": "These results are calculated by density functional theory, in the hybrid HSE06 unless a key names another functional. The film is modelled by 6 periodic cells, with no surface, which were chosen from 12 for a low energy and a wide gap. First the learned potential PET-MAD-S 1.6 quenched them from the melt at about 600 K/ps, with springs to keep hot anions from pairing. r²SCAN then aged each by keeping whichever of over 100 local disturbances lowered it, and r²SCAN+rVV10 relaxed it to zero stress. Plain r²SCAN then relaxed its atoms once more. Each site is a random Y atom of a cell. The film only relaxes about the defect, and isn't melted or annealed with it, so an impurity that was there during growth may be bonded otherwise. Our plane-wave PAW DFT code relaxed each charge at fixed volume and spin, first in r²SCAN (500 eV) from distorted starts and from the neighbouring charges' structures, and then in HSE06 (450 eV) from the best of those, at the k-point (¼, ¼, ¼), with Γ too for the band edges. Spin–orbit coupling and zero-point motion are left out. Charged cells have Kumagai and Oba's correction, and vertical levels that of Gake et al., both in our own code, with the film's dielectric constants from perturbation theory in r²SCAN, at Γ in one to three of its cells.", "known_error": "In our tests, mostly on vacancies, H and main-group guests in oxides and nitrides, a site's thermodynamic level in HSE06 moved by 0.05 eV in VASP at the same structures (root mean square), by 0.2 in a cell four times as large, and by 0.2 with 60% more starts, which moved a mean of six sites by 0.1. Most hardly moved, and a few by 1 eV or more. Those starts moved HSE06's vertical levels by 0.4 eV, and formation energies in both HSE06 and r²SCAN by 0.2, apart from two sites in Si₃N₄. Where we compared them, HSE06's gaps of such cells lay from about 1.5 eV under measured ones (SiO₂ and AlN) to about 1 over (Nb₂O₅), so whether a level near an edge is in a real film's gap isn't settled.", "check_against_measurements": "In HSE06, eleven vertical levels in amorphous oxides were 0.9 eV from measured absorption, photoemission and detrapping energies (root mean square), which misses our bar of 0.6, though an absorption also has the attraction that these leave out. The error in a change was 1.2 eV, against 2.1 for predicting none. HSE06's thermodynamic levels in two silicate glasses failed against redox potentials in melts: under 80% of pairs were in order, and changes were worse than predicting none. A melt compensates each charge and these cells don't, and the errors follow the defect's charge, by about 1 eV for each unit.", "definitions": "A level is the Fermi level at which two relaxed charges are equal in energy, whatever barrier lies between them. A vertical level keeps the atoms of its first charge, and has no attraction between electron and hole. Each method's edges are its own highest filled and lowest empty levels of the same cell with nothing added. They can be tail states, and they and the film's own traps can lie on the miscoordinated atoms that a fast quench leaves. U is the level at which a charge gains an electron less that at which it loses one. It is given only at sites where every carrier is on or beside the defect, and the spin on the Si changes in both steps with no bond between anions made or broken, so its mean needn't be the difference of the mean levels. A carrier counts as spread if under about half of it lies in a sphere of 15 atoms' volume. So small a cell can't hold a shallow, hydrogen-like state. A state with no unpaired electron is spin-restricted. Each method has its own state of each charge, which is the lowest that it found, except that one with a spread carrier has to be 0.7 eV lower to count, and one with a carrier trapped elsewhere 0.5 eV. Charges that weren't tried can be lower, as the film itself can trap further carriers. A bond is any contact within 0.45 Å of the covalent radii's sum that no third atom bridges at over 80°. Formation energies have the Fermi level at the method's own valence edge, and exchange atoms with Si and hcp Y. They leave out what the glass itself gained, where undoing the defect shows a gain. If the Si held all the change, its formal valence would be the charge plus 3. An atom's spin or share is that in its Voronoi cell.", "charges_tried": ["+1", "0", "−1"], "site": "6 of 6", "place_angstrom": [6.54, 8.94, 1.12], "bonds_of_the_Y_that_was_there_in_r2scan": "O at 2.19, O at 2.21, O at 2.27, O at 2.27, O at 2.28 Å", "the_host_cells_atoms_by_number_of_bonds_in_r2scan": {"O": {"3": 6, "4": 49, "5": 8}, "Y": {"5": 8, "6": 24, "7": 10}}, "structure_before_relaxing_made_from_the_r2scan_host": {"lattice_angstrom": [[11.605, -0.215, 0.183], [-0.215, 11.305, 0.391], [0.176, 0.379, 11.772]], "positions_angstrom": {"O1": [-0.41, 0.93, 12.12], "O2": [6.47, 3.55, 2.12], "O3": [4.42, 1.13, 8.62], "O4": [11.68, 0.71, 3.46], "O5": [8.88, 2.9, -0.3], "O6": [1.23, 11.81, 10.19], "O7": [3.0, 3.74, 3.3], "O8": [2.15, 9.4, 5.01], "O9": [9.16, 2.16, 5.66], "O10": [8.47, 10.74, 4.76], "O11": [7.64, 7.24, 1.96], "O12": [4.98, 7.55, 0.39], "O13": [8.04, 4.28, 8.83], "O14": [4.86, 3.92, 7.53], "O15": [8.66, 6.51, 5.47], "O16": [3.49, 5.86, 12.77], "O17": [0.85, 2.41, 6.83], "O18": [4.83, 4.09, 11.11], "O19": [11.3, 9.47, 8.98], "O20": [5.01, 6.1, 3.46], "O21": [5.11, 1.3, 1.24], "O22": [7.23, 9.46, 10.69], "O23": [4.6, -0.33, 10.94], "O24": [2.34, 4.78, 6.67], "O25": [6.36, 1.34, 4.34], "O26": [8.98, 1.95, 2.37], "O27": [11.36, -3.45, 5.2], "O28": [9.47, 0.13, 8.79], "O29": [1.27, 5.85, 9.19], "O30": [10.18, 9.02, 3.08], "O31": [7.47, 10.83, 1.96], "O32": [4.38, 6.94, 6.11], "O33": [2.37, 1.24, 0.44], "O34": [9.74, 6.92, 9.36], "O35": [5.02, 9.41, 8.68], "O36": [10.98, -0.19, 6.25], "O37": [11.0, 2.53, 9.35], "O38": [3.23, 0.76, 3.18], "O39": [2.44, 7.26, 3.02], "O40": [6.64, 6.77, 8.23], "O41": [6.85, 1.7, 10.5], "O42": [1.17, 6.44, 0.11], "O43": [11.4, 6.46, 3.01], "O44": [8.24, 9.14, 7.31], "O45": [4.02, 2.17, 5.59], "O46": [4.13, 6.34, 9.62], "O47": [10.5, 8.8, 11.59], "O48": [11.62, 3.65, 3.72], "O49": [10.12, 5.8, 12.34], "O50": [1.66, 9.56, 1.69], "O51": [8.98, 4.79, 3.36], "O52": [2.45, 3.23, 9.67], "O53": [2.2, -0.04, 7.03], "O54": [4.93, 9.97, 5.59], "O55": [4.92, 9.47, 2.63], "O56": [7.24, 1.13, 7.72], "O57": [1.97, 8.42, 8.15], "O58": [10.48, 4.89, 6.88], "O59": [6.31, 4.12, 5.04], "O60": [6.84, 8.33, 4.67], "O61": [0.95, 3.95, 12.55], "O62": [1.82, 8.77, -0.97], "O63": [6.85, 6.02, 11.0], "Y64": [6.01, 2.39, 6.48], "Y65": [12.11, 10.28, 11.99], "Y66": [0.63, 9.45, 6.77], "Y67": [9.24, 9.2, 9.6], "Y68": [9.89, -0.1, 2.38], "Y69": [11.25, 1.9, 5.21], "Y70": [2.97, 6.59, 7.81], "Y71": [7.95, 2.93, 3.99], "Y72": [4.27, 2.02, 10.8], "Y73": [4.12, 8.07, 4.18], "Y74": [10.21, 3.65, 1.7], "Y75": [6.04, 11.23, 9.72], "Y76": [1.57, 5.32, 2.31], "Y77": [12.02, 4.1, 8.07], "Y78": [7.13, 6.16, 3.88], "Y79": [2.92, 10.37, 9.27], "Y80": [4.12, 4.8, 5.22], "Y81": [8.73, 6.05, 7.61], "Y82": [3.48, 10.9, 1.71], "Y83": [4.79, 2.4, 3.14], "Y84": [0.05, 0.7, 8.11], "Y85": [0.46, 7.74, 9.99], "Y86": [3.21, 11.25, 5.59], "Y87": [0.73, 8.62, 3.51], "Y88": [3.0, 2.51, 7.56], "Y89": [2.8, 7.74, 0.74], "Y90": [7.24, 1.73, 0.84], "Y91": [6.44, 10.56, 4.01], "Y92": [8.85, 5.36, 10.76], "Y93": [1.61, 2.08, 2.36], "Y94": [0.57, 1.98, -0.86], "Y95": [9.12, 8.68, 5.16], "Y96": [5.59, 5.66, 12.82], "Y97": [9.82, 7.26, 1.63], "Y98": [5.84, 4.81, 9.26], "Y99": [2.65, 5.15, 10.88], "Y100": [10.55, 5.49, 4.78], "Y101": [6.04, 8.44, 6.84], "Y102": [8.75, 2.23, 9.43], "Y103": [8.59, 11.41, 6.92], "Y104": [5.78, 7.83, 10.08], "Si105": [6.54, 8.94, 1.12]}}, "gap_in_hse06_ev": 5.1, "gap_in_r2scan_ev": 4.08, "levels": [{"charges": "+1/0", "above_valence_edge_in_hse06_ev": 4.36, "below_conduction_edge_in_hse06_ev": 0.75, "above_valence_edge_in_r2scan_ev": 3.53, "notes_on_hse06": ["Here a carrier lies mainly on the film's atoms beyond the defect's first neighbours at charge 0, in a trap that the film has anyway or that the defect made."]}, {"charges": "0/−1", "above_valence_edge_in_hse06_ev": 4.35, "below_conduction_edge_in_hse06_ev": 0.75, "above_valence_edge_in_r2scan_ev": 3.47, "notes_on_hse06": ["Here a carrier lies mainly on the film's atoms beyond the defect's first neighbours at charge 0, in a trap that the film has anyway or that the defect made."]}, {"charges": "+1/−1", "above_valence_edge_in_hse06_ev": 4.35, "below_conduction_edge_in_hse06_ev": 0.75, "above_valence_edge_in_r2scan_ev": 3.5}], "vertical_levels": [{"from_charge": "−1", "to_charge": "0", "above_valence_edge_in_hse06_ev": 1.86, "below_conduction_edge_in_hse06_ev": 3.24}], "states_in_hse06": [{"charge": "+1", "unpaired_electrons": 0, "lowest_of_the_charges_tried_at_fermi_levels": "below 4.35 eV", "formation_energy_in_r2scan_ev": 0.96, "correction_included_in_hse06_ev": -0.02, "bonds_of_the_added_Si": "O at 1.62, O at 1.63, O at 1.66, O at 1.66 Å", "unpaired_electrons_tried_in_either_method": [0], "starts": {"HSE06": 1, "r²SCAN": 11}, "largest_force_ev_per_angstrom": 0.014, "relaxed_positions_of_atoms_that_moved_over_0.15_angstrom": {"O11": [7.41, 7.55, 2.04], "O12": [5.09, 7.53, 0.55], "O20": [5.25, 6.59, 2.97], "O22": [7.28, 9.45, 10.38], "O26": [9.1, 2.1, 2.4], "O31": [7.54, 11.12, 2.14], "O32": [4.35, 6.78, 5.99], "O49": [9.8, 5.93, 12.5], "O50": [1.79, 9.48, 1.7], "O51": [8.86, 4.82, 3.51], "O55": [5.08, 9.18, 2.57], "O59": [6.17, 4.13, 4.96], "Y73": [3.92, 8.13, 4.36], "Y74": [10.21, 3.82, 1.81], "Y78": [7.11, 6.07, 4.12], "Y80": [3.93, 4.58, 5.36], "Y82": [3.61, 10.84, 1.62], "Y96": [5.54, 5.35, 12.67], "Y97": [9.65, 7.48, 1.59], "Si105": [5.82, 7.81, 1.99]}}, {"charge": "0", "unpaired_electrons": 1, "carriers": "some trapped elsewhere in the film", "formation_energy_in_r2scan_ev": 4.49, "bonds_of_the_added_Si": "O at 1.62, O at 1.63, O at 1.66, O at 1.66 Å", "atoms_with_most_spin": [{"atom": "Y101", "spin": 0.26, "from_the_added_atom_angstrom": 5.0, "bonds": "O at 2.27, O at 2.27, O at 2.28, O at 2.33, O at 2.38, O at 2.95 Å"}, {"atom": "Y103", "spin": 0.21, "from_the_added_atom_angstrom": 6.7, "bonds": "O at 2.26, O at 2.26, O at 2.27, O at 2.27, O at 2.31, O at 2.52 Å"}], "other_minima": [{"uncorrected_energy_over_this_in_hse06_ev": 0.83, "unpaired_electrons": 1, "carriers": "on or beside the defect"}, {"uncorrected_energy_over_this_in_hse06_ev": 0.85, "unpaired_electrons": 1, "carriers": "on or beside the defect"}], "unpaired_electrons_tried_in_either_method": [1], "starts": {"HSE06": 3, "r²SCAN": 19}, "largest_force_ev_per_angstrom": 0.016, "relaxed_positions_of_atoms_that_moved_over_0.15_angstrom": {"O3": [4.49, 1.17, 8.48], "O11": [7.42, 7.58, 2.04], "O12": [5.09, 7.55, 0.56], "O20": [5.26, 6.61, 2.96], "O22": [7.27, 9.47, 10.3], "O23": [4.52, -0.28, 10.8], "O26": [9.08, 2.08, 2.42], "O31": [7.52, 11.11, 2.17], "O32": [4.24, 6.71, 5.93], "O44": [8.51, 8.94, 7.35], "O49": [9.81, 5.93, 12.52], "O50": [1.8, 9.49, 1.69], "O51": [8.83, 4.81, 3.5], "O54": [4.79, 9.85, 5.47], "O55": [5.09, 9.19, 2.58], "O56": [7.36, 1.4, 7.81], "O59": [6.13, 4.12, 4.94], "O60": [6.91, 8.33, 4.81], "Y64": [5.91, 2.27, 6.54], "Y73": [3.91, 8.11, 4.37], "Y74": [10.18, 3.8, 1.8], "Y78": [7.09, 6.07, 4.15], "Y80": [3.9, 4.56, 5.35], "Y81": [8.77, 6.25, 7.68], "Y82": [3.64, 10.85, 1.59], "Y96": [5.56, 5.36, 12.65], "Y97": [9.66, 7.47, 1.61], "Y101": [6.17, 8.69, 6.94], "Si105": [5.82, 7.83, 1.99]}}, {"charge": "−1", "unpaired_electrons": 0, "carriers": "on or beside the defect", "lowest_of_the_charges_tried_at_fermi_levels": "above 4.35 eV", "formation_energy_in_r2scan_ev": 7.97, "correction_included_in_hse06_ev": 0.21, "bonds_of_the_added_Si": "O at 1.72, O at 1.74, O at 1.82 Å", "other_minima": [{"uncorrected_energy_over_this_in_hse06_ev": 0.17, "unpaired_electrons": 2, "carriers": "some trapped elsewhere in the film"}, {"uncorrected_energy_over_this_in_hse06_ev": 0.19, "unpaired_electrons": 0}], "unpaired_electrons_tried_in_either_method": [0, 2], "starts": {"HSE06": 3, "r²SCAN": 34}, "largest_force_ev_per_angstrom": 0.027, "relaxed_positions_of_atoms_that_moved_over_0.15_angstrom": {"O7": [2.95, 3.6, 3.22], "O11": [7.0, 6.85, 2.05], "O12": [5.09, 7.6, 0.49], "O20": [4.84, 5.99, 3.71], "O22": [7.26, 9.47, 10.21], "O23": [4.5, -0.3, 10.81], "O26": [9.18, 2.18, 2.37], "O31": [7.54, 11.3, 2.17], "O38": [3.3, 0.63, 3.11], "O43": [11.23, 6.46, 2.89], "O48": [11.62, 3.79, 3.81], "O49": [9.82, 5.97, 12.46], "O51": [8.87, 4.79, 3.53], "O55": [5.03, 9.13, 2.51], "Y74": [10.26, 3.93, 1.89], "Y78": [7.0, 6.02, 4.11], "Y82": [3.61, 10.83, 1.6], "Y91": [6.51, 10.48, 3.88], "Y97": [9.48, 7.5, 1.57], "Si105": [6.3, 8.32, 1.48]}}]}